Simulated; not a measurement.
{"material": "amorphous Si₄₆B₃₃H₂₁ at 2.183 g/cm³", "nominal_atomic_percent": {"B": 33.0, "H": 21.0, "Si": 46.0}, "how_its_cells_were_made": "Learned potentials (NEPs) cooled 6 melts of about 117 atoms (starting temperature 2200 to 2500 K) at 4.7 to 5.4 K/ps, at the stated density. Of several coolings of each, the amorphous one of lowest energy was annealed by the learned potential PET-MAD. The amorphous ones were 6 from NEP89. VASP, in r²SCAN+rVV10 without spin, then relaxed each glass's atoms at 0 K. Springs hindered gas molecules from forming while it was hot. The density is an input. So fast a quench leaves far more dangling bonds than a real film has, and the composition may really crystallise or unmix.", "cell": "Number 2 of 6. One cell's values scatter about the glass's.", "atoms_in_the_cell": {"B": 39, "H": 25, "Si": 54}, "structure": {"method": "A learned potential's quench, last relaxed in r²SCAN+rVV10 by our DFT code.", "cubic_cell_side_angstrom": 11.431, "positions_angstrom": {"B": [[10.71, 3.49, 4.31], [0.64, 9.62, 3.49], [6.68, 0.91, 7.09], [3.08, 0.87, 6.27], [10.22, 4.2, 2.75], [11.39, 9.43, 6.18], [7.62, 6.58, 8.78], [5.66, 2.11, 6.49], [1.1, 7.97, 3.9], [0.38, 7.8, 5.62], [4.42, 11.39, 8.71], [0.9, 3.62, 0.64], [1.85, 2.43, 1.46], [6.76, 7.23, 7.41], [3.34, 1.15, 8.04], [1.3, 9.21, 5.08], [0.98, 3.86, 4.64], [3.87, 8.43, 0.71], [2.03, 2.93, 3.25], [6.07, 11.24, 8.23], [6.21, 10.77, 6.54], [0.17, 2.14, 1.07], [4.88, 10.19, 7.49], [0.9, 1.52, 2.57], [11.18, 8.24, 2.73], [5.85, 6.83, 8.8], [1.7, 4.84, 3.35], [4.47, 11.05, 5.84], [0.32, 10.58, 4.93], [11.39, 4.97, 3.81], [3.34, 10.96, 7.36], [2.07, 4.12, 1.84], [5.25, 1.51, 8.18], [5.99, 0.72, 5.52], [10.64, 2.35, 2.73], [4.01, 2.25, 6.9], [10.58, 3.52, 1.24], [4.45, 1.47, 5.38], [0.54, 2.22, 4.11]], "H": [[6.27, 3.17, 6.36], [5.39, 7.81, 9.31], [6.69, 0.78, 4.55], [4.28, 4.01, 4.45], [2.4, 9.88, 9.84], [11.27, 1.36, 0.23], [3.62, 3.36, 6.83], [2.74, 1.9, 0.86], [4.83, 9.04, 7.7], [5.58, 2.19, 9.09], [8.06, 5.49, 8.55], [4.18, 10.31, 4.96], [4.41, 8.32, 11.03], [7.87, 1.28, 7.24], [0.89, 7.04, 6.38], [2.76, 8.07, 8.19], [6.99, 9.98, 6.12], [7.23, 6.51, 6.52], [6.76, 8.39, 7.06], [9.02, 2.73, 6.67], [2.39, 9.34, 5.52], [5.6, 3.95, 9.29], [3.76, 8.04, 6.39], [2.43, 10.21, 7.48], [6.83, 10.89, 9.09]], "Si": [[7.52, 5.19, 0.51], [3.17, 10.37, 1.06], [8.18, 1.31, 0.3], [10.39, 6.62, 10.68], [9.37, 3.92, 5.85], [3.01, 5.02, 0.32], [5.29, 3.02, 2.04], [5.6, 9.62, 0.62], [1.13, 0.87, 5.5], [10.59, 5.14, 7.51], [4.9, 5.07, 8.63], [7.15, 4.29, 5.17], [0.22, 1.8, 7.4], [9.12, 10.7, 11.01], [6.32, 10.0, 3.22], [1.68, 1.45, 9.16], [9.2, 8.69, 2.45], [11.12, 7.25, 8.6], [9.56, 0.53, 7.28], [8.84, 1.43, 2.56], [8.41, 5.08, 2.69], [8.11, 7.18, 3.86], [4.18, 7.09, 5.34], [4.95, 11.4, 2.21], [10.86, 6.81, 4.12], [8.11, 7.0, 10.66], [1.35, 3.61, 10.09], [9.06, 3.45, 11.28], [8.68, 8.06, 7.88], [2.53, 4.9, 8.44], [5.83, 7.83, 3.83], [5.23, 5.06, 0.99], [1.04, 4.03, 6.71], [3.91, 2.66, 3.87], [5.61, 5.68, 6.49], [7.25, 3.05, 3.26], [10.54, 4.43, 9.74], [4.38, 7.02, 2.09], [1.12, 10.95, 2.11], [11.34, 10.18, 0.23], [7.87, 8.92, 0.46], [9.61, 8.18, 5.74], [2.35, 7.27, 11.34], [5.84, 1.35, 0.52], [1.14, 10.68, 9.79], [0.32, 5.31, 1.72], [2.64, 6.6, 3.64], [9.79, 10.62, 5.32], [4.49, 11.29, 10.74], [1.99, 7.1, 9.0], [9.07, 10.25, 8.72], [0.22, 7.79, 0.8], [8.54, 10.71, 3.38], [11.26, 9.59, 8.17]]}}, "density": {"method": "It's an input.", "g_per_cm3": 2.18}, "pressure": {"method": "The static pressure at that density, in r²SCAN+rVV10 by our DFT code.", "known_error": "It was within 1.5 GPa of VASP's in 19 films. It depends on the quench, and isn't a prediction of a deposited film's stress.", "gpa": 2.1}, "thermal_conductivity": {"method": "Calculated by the harmonic theory of Allen and Feldman, in r²SCAN+rVV10 without spin, by our plane-wave PAW DFT code. That relaxed the cell's atoms again at its volume, to 0.003 eV/Å, and found its force constants by perturbation theory, at 500 eV and the k-point (¼, ¼, ¼). They were interpolated to 4×4×4 wavevectors. The long-ranged forces of the Born charges are left out in this cell, where the filled and empty levels at that k-point, which may be a defect's, lie within 0.5 eV, and the levels there are smeared by 0.05 eV. A mode's diffusivity sums its couplings to the others by the heat flux, and we gave that sum's delta function a Gaussian's standard deviation of 1.4 meV, which is four spacings of the lower half of the modes. The modes have Bose–Einstein statistics, and the structure is frozen at every temperature. Anharmonicity, the long free paths of sound waves, any electrons' heat and a film's interfaces are left out.", "known_error": "It failed its check, and can read far too low. For 17 films of silicon nitride, silicon and carbon at room temperature, it gave a median 0.7 of the measured value, and 0.4 to 1.0 for eight in ten. It told them apart no better than one constant does. Hydrogenated silicon came out at a third of the measured value, and a bulk diamond-like carbon at under a tenth. Three carbon films read 0.8 to 1.5 at room temperature, and 0.4 to 0.9 at 100 K.", "cautions": ["Some of these results are doubtful; see the notes after them."], "at_300_k_w_per_m_k": 0.581, "along_x_y_and_z_at_300_k_w_per_m_k": [0.568, 0.6, 0.576], "by_temperature_w_per_m_k": {"100 K": 0.334, "150 K": 0.444, "200 K": 0.511, "250 K": 0.553, "300 K": 0.581, "400 K": 0.613, "500 K": 0.63, "600 K": 0.64}, "notes_on_the_results": {"cautions": ["In this cell, halving or doubling the Gaussian changes the value at 100 K by 12%."]}}, "run_times": ["r²SCAN+rVV10 relaxation, perturbation theory and Allen–Feldman sums in our DFT code (118 atoms): 616 s on 16 vCPUs (AMD EPYC)."]}